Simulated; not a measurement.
{"formula": "Pd12Ga3Sb", "space_group": "P4/mmm", "property": "Bader charges", "method": {"name": "r²SCAN, with Bader's analysis of the density", "program": "our DFT code", "known_error": "In our tests on over 100 crystals, our DFT code's and VASP's mean charges of an element differed by 0.01 e in the median, and by about 0.3 e at most, in perchlorates, where our DFT code's match a calculation with all the electrons."}, "notes": ["A Bader charge is not an oxidation state: in a salt it's usually smaller, and in an alloy it also counts how the atoms share the space.", "Our own script averages the atoms' charges, and gives any maximum of the density on a bond between two like atoms of a non-metal or metalloid to those atoms.", "Electrons between the atoms, as in an electride, count as an atom's unless the density has a maximum there.", "The values leave out spin–orbit coupling."], "structure": {"cell": {"a": 3.931, "c": 15.576}, "sites": [["Pd", "1a", 0, 0, 0], ["Pd", "1b", 0, 0, 0.5], ["Pd", "2g", 0, 0, 0.246], ["Pd", "4i", 0, 0.5, 0.1224], ["Pd", "4i", 0, 0.5, 0.3685], ["Ga", "1c", 0.5, 0.5, 0], ["Ga", "2h", 0.5, 0.5, 0.2419], ["Sb", "1d", 0.5, 0.5, 0.5]], "relaxed_in": "r²SCAN", "starting_structure": "a calculated one from the Alexandria database"}, "values": {"mean_charges_e": {"Pd": -0.23, "Ga": 0.68, "Sb": 0.7}, "mean_basin_volumes_Å3": {"Pd": 15.7, "Ga": 12.1, "Sb": 16.6}}, "ground_state": {"method": "r²SCAN", "program": "our DFT code", "energy_above_hull_meV_per_atom": 50, "magnetic_order": "none"}, "run_times": {"this_property": ["Our DFT code, r²SCAN single point with Bader charges (16 atoms, 864 k-points): 41 s on 16 vCPUs (Intel Xeon)."]}}